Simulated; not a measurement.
{"formula": "BaCuF4", "space_group": "Cmc2_1", "property": "surface energy and band edges", "of": {"face": "(0 0 1)", "terminations": ["half a plane of F, with CuF at 1.21 Å, Ba at 1.32 Å, F at 2.31 Å, 2 F at 2.72 Å and CuF at 3.95 Å beneath it as cut", "half a plane of F, with F at 0.38 Å, Ba at 1.37 Å, CuF at 1.49 Å, 2 F at 2.72 Å and F at 3.12 Å beneath it as cut"]}, "method": {"name": "r²SCAN on a slab", "program": "dft"}, "notes": ["The cut leaves half of one plane on each side, and a face that ends in a whole plane can have very different values.", "The cut breaks 19.1 Ba–F (2.71 to 2.97 Å) and 3.2 Cu–F (1.94 Å) bonds per nm², for the two new faces together.", "The slab's two sides differ, so its energy and stress are their means, and any pair of numbers is in the order of the terminations.", "The slab is bare and stoichiometric. A learned potential (PET-OMat) chose its cut.", "The remaining notes are on the crystal's structure and ground state.", "r²SCAN can choose the wrong magnetic order, or give one to a crystal that really has none."], "caution": "Some of these results are doubtful; see the notes after them.", "values": {"mean_surface_energy_J_per_m2": null, "ionisation_energy_eV": null, "electron_affinity_eV": null}, "structure": {"cell": {"a": 4.536, "b": 13.861, "c": 5.481}, "sites": [["Ba", "4a", 0, 0.1339, 0], ["Cu", "4a", 0, 0.4057, 0.0227], ["F", "4a", 0, 0.0717, 0.5181], ["F", "4a", 0, 0.3009, 0.2407], ["F", "4a", 0, 0.3238, 0.7494], ["F", "4a", 0, 0.4817, 0.3193]], "relaxed_in": "r²SCAN", "starting_structure": "a measured one from the Crystallography Open Database", "slab": {"atoms": 72, "thickness_A": 16.4, "surface_cell": {"a": 7.29, "b": 9.07, "gamma": 71.9}}}, "ground_state": {"method": "r²SCAN", "program": "dft", "energy_above_hull_meV_per_atom": 0, "magnetic_order": "antiferromagnetic"}, "notes_on_the_results": {"notes": ["As cut, the slab has an electric field inside, from a polar cut or from charge that passes between its sides, and it wasn't relaxed. Another termination of this face needn't have one. Such a field tilts a slab's levels, and makes its energy depend on its thickness. So its figures are unreliable, and none is given as a value.", "The remaining notes are on the crystal's structure and ground state.", "Learned potentials relaxed some other structures of this formula and put them higher, and DFT didn't calculate them, so one may still be lower.", "Without a U, the gap in r²SCAN of a compound with moments on an open d shell can be several times too narrow."], "on_the_method": {"known_error": "None applies, since it gives no value."}}, "run_times": {"this_property": ["The learned potential PET-OMat, first guess at the structure, which DFT may not use (24 atoms): 12 s on 4 vCPUs (Intel Xeon).", "The learned potential PET-OMat, screening and relaxations of candidate slabs, 5 runs: from 94 s (at most 200 atoms, 1 face) to 7.7 min (at most 96 atoms, 11 faces) on 16 vCPUs (AMD EPYC), summing to 16 min.", "r²SCAN relaxation in a fixed cell, 8 runs (spin-polarised, cell with vacuum): from 38 s (48 atoms, 6 k-points, 5 steps) to 5.6 min (72 atoms, 16 k-points, 7 steps) on 16 vCPUs (AMD EPYC), summing to 20 min.", "r²SCAN single point, 20 runs (spin-polarised): from 14 s (24 atoms, 45 k-points) to 10 min (72 atoms, 48 k-points, cell with vacuum) on 16 vCPUs (AMD EPYC), summing to 56 min.", "r²SCAN single point (120 atoms, 36 k-points, spin-polarised, cell with vacuum): 8.5 min on 32 vCPUs (AMD EPYC).", "r²SCAN single point with band energies, 3 runs (72 atoms, spin-polarised, cell with vacuum): from 2.7 min (12 k-points, bands at 18 k-points) to 6.7 min (24 k-points, bands at 29 k-points) on 16 vCPUs (AMD EPYC), summing to 14 min.", "r²SCAN single point with band energies (24 atoms, 24 k-points, bands at 1 k-point, spin-polarised): 33 s on 4 vCPUs (AMD EPYC).", "HSE06 single point with band energies (24 atoms, 24 k-points, bands at 3 k-points, spin-polarised): 2.1 min on 16 vCPUs (AMD EPYC).", "HSE06 single point, 2 runs (48 atoms, spin-polarised, cell with vacuum): 44 min (6 k-points) and 71 min (9 k-points) on 16 vCPUs (AMD EPYC).", "Together these used 64 vCPU-hours.", "These runs were for 6 cuts of its faces together."]}}